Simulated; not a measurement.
{"formula": "Y2Ta2C3", "space_group": "C2/m", "property": "electric field gradients and quadrupole couplings", "method": {"name": "r²SCAN", "program": "dft", "known_error": "In our tests on 74 crystals, 83 quadrupole couplings of various elements lay typically 10% from the measured ones, and within 25% four times in five, though small ones can be far off."}, "notes": ["The gradients are for atoms at rest. Vzz is the tensor's principal value of largest size. A coupling is the size of eQVzz/h, for the isotope's tabulated quadrupole moment Q (Stone, IAEA, INDC(NDS)-0833, 2021). A site's number counts its element's sites in the structure's order.", "Spin–orbit coupling is left out, which can move the gradients at and beside Ta. In our tests it moved some heavy elements' by next to nothing, and Bi's in Bi₂Se₃ by over half."], "caution": "Some of these results are doubtful; see the notes after them.", "values": {"sites": {"Y": {"Vzz_1e21_V_per_m2": -6.63, "asymmetry": 0.59}, "Ta": {"Vzz_1e21_V_per_m2": -22.8, "asymmetry": 0.69, "Vzz_axis": "towards a neighbouring C", "isotope": "181Ta", "quadrupole_coupling_size_MHz": 1745, "highest_NQR_line_MHz": 355}, "C1": {"Vzz_1e21_V_per_m2": -2.3, "asymmetry": 0.24}, "C2": {"Vzz_1e21_V_per_m2": 0.94, "asymmetry": 0.74}}}, "structure": {"cell": {"a": 11.732, "b": 3.465, "c": 5.722, "beta": 109.51}, "sites": [["Y", "4i", 0.3849, 0, 0.6872], ["Ta", "4i", 0.1454, 0, 0.858], ["C", "2a", 0, 0, 0], ["C", "4i", 0.2707, 0, 0.2326]], "relaxed_in": "r²SCAN", "starting_structure": "a calculated one, made by putting other elements into a structure from the Materials Project or the Crystallography Open Database and relaxing it with the learned potential PET-OMat"}, "ground_state": {"method": "r²SCAN", "program": "dft", "energy_above_hull_meV_per_atom": 28, "magnetic_order": "none"}, "notes_on_the_results": {"notes": ["By Löwdin's projections, Ta's d orbitals hold 3.75 electrons, and dxy + dx²−y² − (dxz + dyz)/2 − dz² is −0.06, with z along the axis of Vzz. These counts move charge from anions to cations, so they compare only between sites with like neighbours, and to about 0.03 electron. A positive imbalance makes Vzz more positive, but uneven p orbitals, which aren't counted, often outweigh it.", "At Y, C1 and C2, a coarser mesh of k-points may change the gradient by up to a quarter, or by 0.04 × 10²¹ V/m² where it is small.", "The remaining notes are on the crystal's structure and ground state.", "Another structure of this formula, one from Alexandria in space group C2/m too but with its atoms arranged differently, lies 28 meV per atom below the crystal."]}, "run_times": {"this_property": ["r²SCAN single point with electric field gradients, 2 runs (7 atoms): 9 s (1,760 k-points) and 16 s (3,888 k-points) on 16 vCPUs (AMD EPYC).", "r²SCAN single point (7 atoms, 972 k-points): 10 s on 16 vCPUs (Intel Xeon).", "Together these used 9.3 vCPU-minutes."]}}